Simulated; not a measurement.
{"formula": "BaF2", "space_group": "Fm-3m", "property": "the electronic and static permittivities, Born charges and optical vibrations at Γ", "method": {"name": "the dielectric response, starting from the crystal as relaxed in B3LYP", "program": "our DFT code", "run_in": "B3LYP", "as_run": ["Our DFT code calculated the response to a field and the vibrations at Γ by perturbation theory in B3LYP, for the relaxed crystal."], "by_quantity": ["birefringence: B3LYP, of the electrons alone, at long wavelengths; in size", "refractive index: B3LYP, of the electrons alone, at long wavelengths"], "in_general": "Perturbation theory gives the electronic permittivity and, except in most magnets, the Born charges. Where it can't take the ground state's functional, another stands in. Harmonic vibrations give the ions' part. Against measurements, r²SCAN's electronic permittivity was typically 5% off (HSE06's 2%), at worst 31% high or 66% low, and the top frequency 3%. Across 120 crystals, r²SCAN's static permittivity was typically 4% off below 20, and 21% above. Our DFT code gives the electrons' response and force constants. A repeat uses VASP. Our own scripts take slopes where runs give only forces or Berry phases, impose symmetry and sum rules, find the modes, and apply Gonze and Lee's formulas."}, "notes": ["Our DFT code calculated the response to a field and the vibrations at Γ by perturbation theory in B3LYP, for the relaxed crystal."], "structure": {"cell": {"a": 6.265}, "sites": [["Ba", "4a", 0, 0, 0], ["F", "8c", 0.25, 0.25, 0.25]], "relaxed_in": "B3LYP", "starting_structure": "a measured one from the Crystallography Open Database"}, "values": {"electronic_permittivity": 2.17, "static_permittivity": 8.2, "refractive_index": 1.474, "birefringence": 0, "lowest_optical_vibration_at_Γ_in_cm⁻¹": 170, "highest_vibration_at_Γ_without_the_longitudinal_shift_in_cm⁻¹": 234, "highest_vibration_at_Γ_with_the_longitudinal_shift_in_cm⁻¹": 330}, "notes_on_the_results": {"notes": ["Electronic permittivity ε∞, with the ions held: 2.17. Well below the gap and above the vibrations, the mean gives a refractive index of 1.474.", "Born charges in e, as means over directions: Ba +2.54, F −1.27.", "Static permittivity, with the ions free and the cell held: 8.18. The ions' part comes from the vibration at 170 cm⁻¹, whose kinetic energy is 78% F and 22% Ba.", "Optical vibrations at Γ, without the longitudinal shift, in cm⁻¹: 170* (×3), 234 (×3). Those marked * are infrared-active. The lowest one's kinetic energy is 78% F and 22% Ba, and the highest one's 100% F. With the field that a long polar wave brings, the highest frequency in any direction is 330 cm⁻¹, and that vibration's kinetic energy is 78% F and 22% Ba."]}, "run_times": {"this_calculation": ["Our DFT code, B3LYP DFPT Γ-point phonons with their ground state (3 atoms, 5×5×5 k-mesh): 22 s on 16 vCPUs (AMD EPYC).", "Our DFT code, B3LYP single point (3 atoms, 4×4×4 k-mesh): 8 s on 16 vCPUs (Intel Xeon).", "Our DFT code, B3LYP DFPT permittivity and Born charges with their ground state (3 atoms, 4×4×4 k-mesh): 7 s on 16 vCPUs (AMD EPYC).", "Together these used 9.9 vCPU-minutes."]}}